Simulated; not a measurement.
{"formula": "BiAsSe3", "space_group": "P2_1/m", "property": "point defect", "of": {"defect": "As vacancy"}, "method": {"name": "r²SCAN+rVV10 supercell at one k-point, searched from several starting structures in PBEsol, corrected for its size, and set against HSE06's band edges", "program": "VASP 6.6.1, with our DFT code for the band edges and the permittivity, and pydefect 0.10.1 for the correction"}, "notes": ["Only the nearest neighbours are listed, so longer bonds may be left out.", "The remaining notes are on the crystal's structure and ground state.", "The ground state's two gaps alone don't show whether spin–orbit coupling has inverted the bands.", "Without spin–orbit coupling, the gap in r²SCAN+rVV10 of a compound of Pb, Bi or Po can be far wider than the real one, as it is in PbTe and Bi₂Te₃.", "With spin–orbit coupling a gap in r²SCAN+rVV10 is usually too narrow, unless the bands are inverted, so it needn't be nearer the real one than the gap without."], "caution": "Some of these results are doubtful; see the notes after them.", "values": {"host_band_gap_eV": 0.74, "stable_charges": [1, -3], "transition_levels": [{"charges": "+1/-3", "above_valence_band_eV": 0.24, "below_conduction_band_eV": 0.5}], "formation_energy_with_fermi_level_at_valence_band_top_eV": {"+1": 0.1, "-1": 0.77, "-3": 1.07}, "formation_energy_with_fermi_level_in_mid_gap_eV": -0.04, "growth_for_these_energies": {"favours_the_defect": "most", "chemical_potentials_from_elements_at_0_K_eV": {"As": -0.34}, "in_equilibrium_with": ["the phases into which the crystal would decompose, in its place", "elemental Se", "solid As₂Se₃ from the Materials Project"]}, "opposite_growth": {"chemical_potentials_from_elements_at_0_K_eV": {"As": 0.0}, "in_equilibrium_with": ["the phases into which the crystal would decompose, in its place", "elemental As"], "adds_to_formation_energy_eV": 0.34}}, "structure": {"cell": {"a": 6.305, "b": 3.93, "c": 10.842, "beta": 96.2}, "sites": [["Bi", "2e", 0.1861, 0.25, 0.1335], ["As", "2e", 0.2596, 0.25, 0.4812], ["Se", "2e", 0.577, 0.25, 0.3692], ["Se", "2e", 0.7568, 0.25, 0.055], ["Se", "2e", 0.9303, 0.25, 0.6738]], "relaxed_in": "r²SCAN+rVV10", "starting_structure": "a calculated one from the Alexandria database"}, "ground_state": {"method": "r²SCAN+rVV10", "program": "our DFT code", "energy_above_hull_meV_per_atom": 66, "magnetic_order": "none"}, "notes_on_the_results": {"notes": ["By its imaginary polar vibration the perfect crystal would distort at 0 K, and these numbers are for the undistorted form.", "Charges from +1 to −3 were calculated, in a supercell of 50 atoms whose images lie 10.1 Å apart. There, at one mean-value k-point, away from Γ, VASP relaxed 29 defect structures with PBEsol, and then, with r²SCAN+rVV10, the best at each charge that the defect held. A relaxation stops, often at its first step in the second functional, once it is predicted to gain under 4 meV more in the first or 8 meV in the second, and that gain is counted. One that runs out of steps may have up to 50 meV left. The size correction (after Kumagai and Oba) uses a static permittivity taken as 15 to over 200 by axis. In our DFT code's perturbation theory with r²SCAN a polar vibration is imaginary, at 72i cm⁻¹, so the crystal has no static permittivity of its own, and that vibration is taken as real and very soft.", "Aligned by the mean electrostatic potential, HSE06's valence-band top lies 0.12 eV below r²SCAN+rVV10's, and its conduction-band bottom 0.10 eV above r²SCAN+rVV10's, whose gap is 0.52 eV with the supercell's settings. These values leave out spin–orbit coupling, which narrows the ground state's gap by 0.38 eV. Unless it is said below, a deep level stays put while those edges move, so its depth changes by that edge's shift.", "The level (+1/−3) takes more than one electron at once (negative U), and there the charge 0 lies 0.43 eV higher by a hydrogen-like estimate, −1 lies 0.19 eV higher and −2 lies 0.23 eV higher by a hydrogen-like estimate.", "At a charge of −3, its 5 nearest Se (at first 2.45 to 2.77 Å away) move by up to 0.2 Å outwards. At a charge of +1, one Se atom nearby moves 2.2 Å, into the empty site, and then has 2 Se at 2.38 to 2.43 Å.", "At a charge of −1 it or the atoms near it can rearrange, but the best such structure that was found misses being stable by 0.19 eV where it comes nearest: one Se atom nearby moves 1.3 Å, and then has 1 Se at 2.40 Å and 1 As at 2.63 Å.", "These energies put the crystal 66 meV per atom above its competing phases of other formulas, so it is taken as level with them, which narrows the chemical potentials' range or fixes them.", "At a charge of +1 at least one starting structure didn't settle, or rearranged the whole cell, and is left out. At a charge of −1 or above, the vacancy's holes can bond the anions around it in many ways. So further starting structures brought those anions together, or moved one towards the empty site. The most promising new structures, if any, were also relaxed in r²SCAN+rVV10, and count where it finds them clearly lower. A still lower one isn't ruled out.", "With the Fermi level less than 0.38 eV below the conduction-band bottom its energy is below zero, so it would form until it had pushed the Fermi level back. No growth is in equilibrium with so unstable a crystal. Its own atoms' chemical potentials are on average 0.07 eV higher than those that are used, and one element's may be many times that, which would shift the formation energies, but not the levels."], "on_the_method": {"known_error": "This sort of defect wasn't checked systematically, but donors' levels deeper than 0.1 eV were 0.4 eV from measured ones on average, and anion vacancies' 0.6 eV; formation energies were 0.5 eV off for Schottky and Frenkel pairs, nearly all in halides, and a like calculation of neutral oxygen vacancies was 0.8 eV off."}}, "run_times": {"this_property": ["Our DFT code, r²SCAN single point, 2 runs (10 atoms): 9 s (36 k-points) and 19 s (150 k-points) on 4 vCPUs (AMD EPYC).", "Our DFT code, r²SCAN single point with band energies (10 atoms, 80 k-points, bands at 144 k-points): 12 s on 16 vCPUs (AMD EPYC).", "Our DFT code, r²SCAN single point with band energies (10 atoms, 80 k-points, bands at 42 k-points): 21 s on 4 vCPUs (AMD EPYC).", "Our DFT code, HSE06 single point with band energies (10 atoms, 70 k-points, bands at 6 k-points): 4.1 min on 16 vCPUs (AMD EPYC).", "Our DFT code, r²SCAN single point with band energies (10 atoms, 72 k-points, bands at 4 k-points): 13 s on 4 vCPUs (AMD EPYC).", "Our DFT code, r²SCAN DFPT Γ-point phonons, permittivity and Born charges with their ground state (10 atoms, 80 k-points, 576-point k-mesh for the density and further k-points of its own for the field's response): 4.9 min on 16 vCPUs (AMD EPYC).", "pydefect, finite-size charge corrections, 32 runs: 2 to 5 s each on 4 vCPUs, summing to 1.7 min.", "Its runs, timed or not, include those on the perfect crystal, and any on an element, but not those behind its hull of competing phases."]}}